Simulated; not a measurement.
{"formula": "CaMgB2O5", "space_group": "P2_1/c", "property": "relaxed structure and formation energy", "method": {"name": "r²SCAN", "program": "dft", "known_error": "On oxides and halides in our tests, it missed measured formation enthalpies by 0.07 eV per atom and volumes by 1% on average. Its competing phases and elements may have used any of our builds. Put on one zero, their energies agreed within 0.13 meV per atom in nine of ten, but about one magnetic run in fifty ended in another state."}, "notes": ["A learned potential took the relaxation's first steps, and DFT finished it. No distortion of lower symmetry was looked for, except any that an order of spins or orbitals brings, so the crystal may be unstable against one.", "The hull is built from a list of measured and predicted phases of these elements, in the same method. Most of those were relaxed by a learned potential and then loosely by DFT, which in a few left the potential's cell as it was.", "A label such as Ca1 counts that element's sites, in the structure's order.", "The formation energy is relative to fcc Ca, hcp Mg, α-rhombohedral B and O₂ molecules.", "Our list of phases has no other structure of this formula, so none was compared.", "The gap in r²SCAN is typically 20 to 30% too narrow, by our tests."], "structure": {"cell": {"a": 12.314, "b": 11.057, "c": 5.485, "beta": 101.57}, "sites": [["Ca", "4e", 0.0904, 0.127, 0.1541], ["Ca", "4e", 0.4067, 0.6185, 0.3708], ["Mg", "4e", 0.2376, 0.6277, 0.748], ["Mg", "4e", 0.2638, 0.1275, 0.7539], ["B", "4e", 0.011, 0.6199, 0.8525], ["B", "4e", 0.174, 0.6246, 0.2019], ["B", "4e", 0.3271, 0.1171, 0.2894], ["B", "4e", 0.4909, 0.1243, 0.6267], ["O", "4e", 0.0582, 0.6287, 0.1098], ["O", "4e", 0.07, 0.5827, 0.6836], ["O", "4e", 0.0957, 0.1578, 0.7143], ["O", "4e", 0.2186, 0.6984, 0.394], ["O", "4e", 0.2394, 0.5495, 0.0966], ["O", "4e", 0.2689, 0.1964, 0.4038], ["O", "4e", 0.2741, 0.0442, 0.1017], ["O", "4e", 0.4044, 0.6684, 0.8157], ["O", "4e", 0.4328, 0.094, 0.8032], ["O", "4e", 0.4428, 0.1106, 0.37]], "relaxed_in": "r²SCAN", "before_relaxation": {"source": "a measured one from the Crystallography Open Database", "space_group": "P2_1/c", "cell": {"a": 12.329, "b": 11.146, "c": 5.519, "beta": 101.62}, "sites": [["Ca", "4e", 0.0898, 0.1271, 0.1561], ["Ca", "4e", 0.407, 0.6184, 0.368], ["Mg", "4e", 0.2373, 0.6279, 0.7478], ["Mg", "4e", 0.2643, 0.1279, 0.7546], ["B", "4e", 0.0105, 0.6195, 0.8531], ["B", "4e", 0.1739, 0.6246, 0.2014], ["B", "4e", 0.3273, 0.1165, 0.2891], ["B", "4e", 0.4913, 0.1243, 0.6263], ["O", "4e", 0.0576, 0.6278, 0.1089], ["O", "4e", 0.0692, 0.5821, 0.6837], ["O", "4e", 0.0956, 0.1588, 0.7142], ["O", "4e", 0.2179, 0.6975, 0.3926], ["O", "4e", 0.2392, 0.5495, 0.0969], ["O", "4e", 0.2688, 0.1955, 0.4026], ["O", "4e", 0.2748, 0.0444, 0.1015], ["O", "4e", 0.4045, 0.6694, 0.8183], ["O", "4e", 0.4337, 0.0936, 0.8033], ["O", "4e", 0.4431, 0.1102, 0.3707]]}}, "values": {"formation_energy_eV_per_atom": -2.966, "energy_above_hull_meV_per_atom": 0, "cohesive_energy_eV_per_atom": 6.34, "band_gap_eV": 6.25, "gap_is_direct": true, "least_direct_gap_eV": 6.25, "density_g_per_cm3": 3.01, "volume_Å3_per_atom": 10.16, "magnetic_order": "none", "dimensions_of_bonding": 3, "is_polar": false, "nearest_neighbours_Å": {"B–O": 1.35, "Mg–O": 2.06, "Ca–O": 2.34}, "neighbours": {"Ca1": "8 O (7 at 2.34 to 2.51 and 1 at 3.08 Å) [3 more O at 3.36 to 3.43 Å]", "Ca2": "9 O (7 at 2.38 to 2.51 and 2 at 2.89 to 3.09 Å) [3 more O at 3.66 to 3.73 Å]", "Mg1 and Mg2": "6 O at 2.06 to 2.15 Å [MgO₆ octahedron, angles 81 to 99°]", "B1, B2, B3 and B4": "3 O at 1.35 to 1.42 Å", "O1 and O10": "2 B at 1.41 to 1.42 Å (120 to 122° apart) and 1 Ca at 2.44 to 2.48 Å", "O2 and O9": "1 B at 1.35 to 1.36 Å, 1 Mg at 2.08 Å and 2 Ca at 2.34 to 2.47 Å", "O3 and O8": "1 B at 1.36 Å, 1 Mg at 2.06 Å and 3 Ca (2 at 2.38 to 2.51 and 1 at 3.08 to 3.09 Å)", "O4, O5 and O6": "1 B at 1.36 Å, 2 Mg at 2.06 to 2.13 Å and 1 Ca at 2.42 to 2.51 Å", "O7": "1 B at 1.37 Å, 2 Mg at 2.10 and 2.15 Å and 2 Ca at 2.51 and 2.89 Å"}, "shortest_distances_of_other_pairs_Å": {"Ca–B": 2.79, "Ca–Mg": 3.22, "Ca–Ca": 3.58, "Mg–Mg": 3.85}, "lowest_mixture_of_other_formulas": [{"formula": "Ca2B2O5", "space_group": "P2_12_12_1", "share_of_atoms": 0.5, "formation_energy_eV_per_atom": -3.066, "structure_is_from": "the Materials Project"}, {"formula": "Mg2B2O5", "space_group": "P2_1/c", "share_of_atoms": 0.5, "formation_energy_eV_per_atom": -2.85, "structure_is_from": "the Materials Project"}], "energy_above_that_mixture_meV_per_atom": -8}, "measured": ["Measured at an unlisted temperature: a = 12.329 Å, b = 11.146 Å, c = 5.519 Å and β = 101.62° (Callegari et al., European Journal of Mineralogy, 2003; COD 9010722). The relaxed volume is 1.5% smaller. In the measured cell, the relaxed fractional coordinates put every atom within 0.02 Å of its measured place.", "Measured: volume 10.21 Å³/atom (diffraction)."], "notes_on_the_results": {"notes": ["Through its 8 O, Ca1 shares edges with 3 Ca, 4 Mg and 3 B, and corners with 3 Ca, 1 Mg and 3 B. Through its 9 O, Ca2 shares faces with 2 Mg, edges with 3 Ca, 2 Mg and 3 B, and corners with 3 Ca, 1 Mg and 4 B. Through its 6 O, each Mg shares a face with 1 Ca, edges with 3 Ca, and corners with 1 Ca, 4 Mg (Mg–O–Mg 134 to 139°) and 6 B. Through their 3 O, B1 and B4 each share edges with 2 Ca, and corners with 2 Ca, 2 Mg and 1 B (B–O–B 120 to 122°). Through its 3 O, B2 shares an edge with 1 Ca, and corners with 1 Ca, 4 Mg and 1 B (B–O–B 122°). Through its 3 O, B3 shares an edge with 1 Ca, and corners with 2 Ca, 4 Mg and 1 B (B–O–B 120°).", "The relaxed crystal is itself among the listed phases, one from the Materials Project, and the Materials Project or the COD lists a sample in its space group.", "No moments survive from a start with parallel spins.", "The band gap is direct, at Γ."]}, "run_times": {"relaxation_and_ground_state": ["The learned potential PET-MAD, first guess at the structure, which DFT may not use (72 atoms): 25 s on 4 vCPUs (AMD EPYC).", "r²SCAN single point, 2 runs (72 atoms): 23 s (16 k-points, spin-polarised) and 29 s (56 k-points) on 16 vCPUs (AMD EPYC).", "r²SCAN relaxation (72 atoms, 16 k-points, 5 steps): 22 s on 16 vCPUs (AMD EPYC).", "r²SCAN single point with band energies, 2 runs (72 atoms, 16 k-points): 18 s (bands at 5 k-points) and 60 s (bands at 60 k-points) on 16 vCPUs (AMD EPYC).", "Together these used 42 vCPU-minutes."]}}